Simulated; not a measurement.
{"formula": "La2Zr2O5S2", "space_group": "I4/mmm", "property": "dielectric response", "method": {"name": "r²SCAN perturbation theory, at 0 K", "program": "dft", "known_error": "In our tests against measurements, in r²SCAN, electronic permittivities under 5, in transition metals' compounds, were typically 10% off (4 crystals), and static ones under 20 were 4% off (85, mostly measured at room temperature)."}, "notes": ["The indices and the reflectance, at normal incidence, hold well below the gap and above the vibrations, and the polarisability is by Clausius and Mossotti's relation. A single permittivity is a mean over directions, and the single index and the reflectance follow from the mean electronic permittivity. The principal indices are listed lowest first, and the birefringence is their spread.", "Tensors have x along a and y in the plane of a and b, and a Born tensor is that of the atom at its site's listed position, with a row for each direction of the field. An element's sites are numbered in the structure's order.", "The listed frequencies are harmonic, at Γ and transverse, with each degenerate set given once. Stability away from Γ wasn't calculated.", "The remaining notes are on the crystal's structure and ground state.", "The gap in r²SCAN is typically 20 to 30% too narrow, by our tests."], "values": {"static_permittivity": 17.0, "electronic_permittivity": 4.98, "ionic_permittivity": 12.0, "refractive_index": 2.23, "principal_refractive_indices": [2.193, 2.251, 2.251], "birefringence": 0.057, "reflectance_below_the_gap": 0.145, "electronic_polarisability_Å3_per_formula_unit": 27.0, "static_permittivity_tensor": [[18.3, 0, 0], [0, 18.3, 0], [0, 0, 14.5]], "electronic_permittivity_tensor": [[5.07, 0, 0], [0, 5.07, 0], [0, 0, 4.81]], "born_charges_e": [{"site": "La", "mean": 3.9, "tensor": [[4.23, 0, 0], [0, 4.23, 0], [0, 0, 3.23]]}, {"site": "Zr", "mean": 5.73, "tensor": [[5.34, 0, 0], [0, 5.34, 0], [0, 0, 6.51]]}, {"site": "O1", "mean": -3.02, "tensor": [[-0.92, 0, 0], [0, -0.92, 0], [0, 0, -7.24]]}, {"site": "O2", "mean": -2.83, "tensor": [[-2.04, 0, 0], [0, -4.44, 0], [0, 0, -2.01]]}, {"site": "S", "mean": -2.45, "tensor": [[-2.63, 0, 0], [0, -2.63, 0], [0, 0, -2.09]]}], "infrared_active_frequencies_cm-1": [125, 160, 187, 211, 226, 262, 416, 504, 835], "permittivity_that_each_adds": [0.05, 0.07, 0.0, 3.25, 2.27, 4.42, 0.5, 1.07, 0.38], "other_optical_frequencies_cm-1": [54, 127, 136, 231, 260, 267, 282, 291, 295, 504, 508], "highest_polar_longitudinal_frequency_cm-1": 945}, "structure": {"cell": {"a": 4.043, "c": 24.228}, "sites": [["La", "4e", 0, 0, 0.3293], ["Zr", "4e", 0, 0, 0.0806], ["O", "2a", 0, 0, 0], ["O", "8g", 0, 0.5, 0.1031], ["S", "4e", 0, 0, 0.2044]], "relaxed_in": "r²SCAN", "starting_structure": "a calculated one from the Alexandria database"}, "ground_state": {"method": "r²SCAN", "program": "dft", "energy_above_hull_meV_per_atom": 0, "magnetic_order": "none"}, "notes_on_the_results": {"notes": ["Of the 12.0 that the ions add to the mean permittivity, 4.42 comes from the vibration at 262 cm⁻¹ (kinetic energy 82% O and 18% Zr), 3.25 from that at 211 cm⁻¹ (83% S and 16% La) and 2.27 from that at 226 cm⁻¹ (68% S and 22% La). The polar vibrations' mean frequency, weighted by what each adds and taken over inverse squares, is 249 cm⁻¹.", "The lowest optical vibration's kinetic energy is 51% La, 31% Zr and 12% O, and the highest one's 93% O.", "The structure's symmetry forbids piezoelectricity."]}, "run_times": {"this_property": ["r²SCAN DFPT Γ-point phonons, permittivity and Born charges with their ground state (11 atoms, 100 k-points, further k-points of its own for the field's response): 28 s on 16 vCPUs (AMD EPYC)."]}}